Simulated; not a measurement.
{"formula": "Pt2SnS6", "space_group": "C2/m", "property": "point defect", "of": {"defect": "Cl on S's site", "site": ["S", "4i", 0.3257, 0, 0.9016]}, "method": {"name": "HSE06 supercell at one k-point, with the atoms held where r²SCAN+rVV10 left them after a search in PBEsol, and corrected for its size", "program": "VASP 6.6.1, with our DFT code for the band gap and the permittivities, and pydefect 0.10.1 for the correction"}, "notes": ["Charges from +1 to −1 were calculated, in a supercell of 54 atoms whose images lie 10.7 Å apart. There, at one mean-value k-point, away from Γ, VASP relaxed 13 defect structures with PBEsol, and then, with r²SCAN+rVV10, the best at each charge that the defect held. A relaxation stops, often at its first step in the second functional, once it is predicted to gain under 4 meV more in the first or 8 meV in the second, and that gain is counted. One that runs out of steps may have up to 50 meV left. The size correction (after Kumagai and Oba) uses a static permittivity of 6.4 to 16.0 by axis. Of three sites it is on the one that is lowest at a charge of +1, by 0.42 and 0.82 eV in PBEsol. Its other charges were started only there, and on another site its levels may differ.", "Only the nearest neighbours are listed, so longer bonds may be left out.", "The remaining notes are on the crystal's structure and ground state.", "The gap in r²SCAN+rVV10 is typically 20 to 30% too narrow, by our tests."], "structure": {"cell": {"a": 11.417, "b": 3.579, "c": 9.937, "beta": 113.78}, "sites": [["Pt", "4i", 0.3312, 0, 0.6641], ["Sn", "2a", 0, 0, 0], ["S", "4i", 0.0165, 0, 0.2647], ["S", "4i", 0.3206, 0, 0.42], ["S", "4i", 0.3257, 0, 0.9016]], "relaxed_in": "r²SCAN+rVV10", "starting_structure": "a calculated one from the Alexandria database"}, "values": {"host_band_gap_eV": 1.93, "stable_charges": [1, 0], "further_charges_may_be_stable": true, "transition_levels": [{"charges": "+1/0", "above_valence_band_eV": 1.35, "below_conduction_band_eV": 0.57}]}, "ground_state": {"method": "r²SCAN+rVV10", "program": "our DFT code", "energy_above_hull_meV_per_atom": 0, "magnetic_order": "none"}, "notes_on_the_results": {"notes": ["VASP then ran HSE06 on four of the defect's structures and on the perfect cell, with the atoms held. Those are the states that were stable in r²SCAN or might become so, and the hybrid hasn't tested any other charge. The valence-band top is the perfect cell's highest level, moved by r²SCAN's step from its k-point to the true top, and the gap of 1.9 eV is HSE06's by our DFT code. These values leave out spin–orbit coupling, which widens the ground state's gap by 0.02 eV.", "As the Fermi level rises through the gap, the defect's charge goes from +1 to 0. (+1/0) lies 1.35 eV above the valence-band top and 0.57 eV below the conduction-band bottom. No negative state was found to be stable in the gap (but no starting structure put a second electron into the first one's distortion).", "Counting from the valence-band top, the study from r²SCAN+rVV10's energies, in the same gap, has (+1/0) at 1.30 eV. That study's energy at a charge of 0 isn't plain r²SCAN's, whose self-interaction tends to spread a carrier. The trapped electron's energy is taken from its orbital, as calculated in the same structure without that carrier.", "At a charge of +1, it has 1 Pt at 2.44 Å and 2 Sn at 2.75 Å, where S had 1 Pt at 2.39 Å and 2 Sn at 2.56 Å. At a charge of 0, with one unpaired electron and 79% of the atoms' spin on one Pt and one S, it has 2 Sn at 2.65 Å and 1 Pt at 2.79 Å, where S had 1 Pt at 2.39 Å and 2 Sn at 2.56 Å, and lies 0.3 Å off the site.", "With self-interaction taken out, the study in r²SCAN traps an electron 0.63 eV from the conduction-band bottom, at a charge of 0. Methods can differ by half an eV or more on such a carrier, even on one structure."], "on_the_method": {"known_error": "Twenty donors' levels were 0.13 eV from measured ones on average, but the eight deeper than 0.1 eV were 0.3 off and the worst 1.2."}}, "run_times": {"this_property": ["Our DFT code, r²SCAN single point, 2 runs (9 atoms): 9 s (54 k-points) and 17 s (240 k-points) on 4 vCPUs (AMD EPYC).", "Our DFT code, r²SCAN single point with band energies, 4 runs (9 atoms, 54 k-points): from 10 s (bands at 15 k-points) to 17 s (bands at 103 k-points) on 4 vCPUs (AMD EPYC), summing to 50 s.", "Our DFT code, HSE06 single point with band energies (9 atoms, 120 k-points, bands at 8 k-points): 2.9 min on 16 vCPUs (Intel Xeon).", "Our DFT code, r²SCAN single point with band energies (9 atoms, 135 k-points, bands at 4 k-points): 14 s on 4 vCPUs (Intel Xeon).", "Our DFT code, r²SCAN DFPT Γ-point phonons, permittivity and Born charges with their ground state (9 atoms, 120 k-points, further k-points of its own for the field's response): 1.8 min on 16 vCPUs (Intel Xeon).", "pydefect, finite-size charge corrections, 17 runs: 2 to 4 s each on 4 vCPUs (Intel Xeon), summing to 46 s.", "Its runs, timed or not, include those on the perfect crystal, and the semilocal search for the defect's structures."]}}